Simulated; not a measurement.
{"film": "amorphous InGaZnO₄ of low density (5.24 g/cm³)", "defect": "one H in an oxygen vacancy", "method": "Plane-wave PAW DFT in VASP 6.6.1, with the potentials In_d, Ga_d_GW, Zn, O and H, at 450 eV, in a periodic amorphous cell of about 72 metal atoms, made self-consistent at the one k-point (¼, ¼, ¼). Each run begins with a rough one in PBEsol, which in a charged cell gives a BRMIX warning, as it starts from neutral atoms. Every run is a single point at a structure that r²SCAN relaxed in our DFT code, in a cell that a learned potential had quenched. A defect's structure is a minimum from a search about one site. It needn't be the lowest there, nor its charge the stable one. The cell has one defect for about 100 O, and a uniform background cancels any charge. Its O are matched to the perfect film's by the least movement, which also names any vacant site, and a distance from the defect is from the nearest of that site and its H. r²SCAN and LAK are meta-GGAs, and HSE06 is a screened hybrid. A quadrupole coupling, as NMR sees it, is C_Q = eQV_zz/h, where V_zz is the largest principal value in size of the electric field gradient at the nucleus, with the atoms at rest and no spin. η is that tensor's asymmetry, from 0 to 1, and near 1 the sign of C_Q means little. Q is 2.85783 for ²H, −25.58 for ¹⁷O, 772 for ¹¹⁵In, 107 for ⁷¹Ga and 122 for ⁶⁷Zn, in mb (Pyykkö, Mol. Phys. 116, 1328, 2018), the last good to 8%. The cores are frozen, so their polarisation is left out. The atoms described are any H, any hydroxyl's O, the nearest metal to any H on metal and, where electrons are trapped, the nearby metal or pair of metals whose spheres gain most s electrons in r²SCAN. Beside an H, those must also match the metals that hold the electrons in our DFT code. If that leaves no O or no metal, the most changed one is added, which is that within 4 Å whose 1s level the defect moves most, up or down. In, Ga and Zn count as bonded to O within 2.65, 2.35 and 2.5 Å, and to H within 2.45, 2.2 and 2.25, and H to O within 1.3.", "film's_making": "The film is modelled by 8 cubic, periodic and stoichiometric cells of 168 atoms, with no surface and no hydrogen of their own. A learned potential cooled each from a melt, at 10 K/ps from 1,900 to 700 K, in a swollen box that it then released, which left it less dense, with wider voids. r²SCAN relaxed the cells to zero pressure, though a cube keeps a shear stress of about 1 GPa, and aged them: it put a vacancy (neutral, and +2) or a proton at each O, or a hydride beside each metal atom, relaxed, undid that and relaxed again, and kept any form that was over 0.04 eV lower with no O–O or metal–metal bond. A wider search can still find lower ones. A sputtered or ALD film isn't made so, and its structure may differ.", "known_errors": "Against PySCF's r²SCAN with all electrons in 11 small molecules, the gradients at In, Ga and Zn were on average 10 to 12% too small with the usual potentials, and 2 to 4% with semicore ones, which free the next s and p shells. With either they were about 4% too small at O, and 3% too large at H. In four cells of amorphous InGaZnO₄, semicore potentials raised In's by 10%, Ga's by 9% and Zn's by 4%. No value here is corrected for that. In five defects' cells with the usual potentials, a cutoff of 600 eV or four k-points moved an element's in r²SCAN by under 1% on average. No larger cell was tried, and no second code has repeated a film.", "lab_check": "Against seven measured couplings of Zn, Ga and O in crystalline oxides and hydroxides, r²SCAN's median miss was 20%, which misses our bar of 15%, LAK's 20% and HSE06's 18%. r²SCAN's were 20 to 26% too small at three Ga, 43% at the one Zn, and up to 17% too large at three O. With semicore potentials, which we tried afterwards, its median miss was 18%. We found none at In or H, or in a film.", "series": "Quadrupole couplings: single H atoms in oxygen vacancies in amorphous InGaZnO₄ of low density (5.24 g/cm³)", "cell": {"name": "cell 2, site 117", "atoms_with_no_defect": "In24 Ga24 Zn24 O96", "side_Å": 13.11, "film's_density_g/cm³": 5.24}, "charge": "+1", "hydrogen_is": "H on metal", "metals_about_the_vacant_site_in_the_perfect_film": "In2Zn2", "atoms_within_4_Å_of_the_defect_or_described_below,_by_their_numbers_in_this_cell,_xyz_in_Å": "the vacant site: -0.06 -0.11 -0.10; H 167: 0.00 0.00 0.00; In 7: 0.10 1.48 1.03; Zn 54: -1.04 -0.88 -1.86; In 4: -0.33 -1.82 1.23; Zn 65: 1.91 -0.86 -0.96; O 104: -1.31 -2.26 -0.57; O 156: 1.78 -1.84 0.62; O 74: 1.14 -0.17 -2.57; O 128: -1.31 0.87 -2.61; O 72: -1.90 1.13 2.11; O 116: 1.94 2.31 0.51; O 106: -1.16 2.90 0.19; O 147: 0.44 -1.11 3.00; Ga 27: 0.41 1.56 -2.99; O 143: 0.80 1.93 2.91; O 85: -2.14 -1.97 2.33; Ga 47: 2.26 -1.34 2.76; O 134: 3.74 -0.04 -0.83; Ga 40: -2.72 2.55 1.19; O 75: 3.29 0.18 2.20", "about_this_form": ["A wider search in r²SCAN has since found a lower form at this site and charge."], "nuclei": [{"nucleus": "²H of atom 167", "is": "an H on metal", "neighbours_(and_how_many_O_each_metal_has)": "In at 1.80 Å (4 O), In at 2.22 Å (5 O); nearest O at 2.63 and 2.67 Å", "C_Q_MHz": {"r²SCAN": 0.047, "LAK": 0.049, "HSE06": 0.048}, "η": {"r²SCAN": 0.26, "LAK": 0.27, "HSE06": 0.26}}, {"nucleus": "¹⁷O of atom 74", "is": "the most changed O within 4 Å", "neighbours_(and_how_many_O_each_metal_has)": "Zn at 1.92 Å (4 O), Ga at 1.92 Å (4 O), Ga at 1.94 Å (4 O), Zn at 2.40 Å (4 O)", "from_the_defect_Å": 2.75, "in_the_perfect_film": "Ga at 1.87 Å (4 O), Ga at 1.89 Å (4 O), Zn at 1.96 Å (4 O)", "moved_from_there_Å": 0.26, "in_the_perfect_film_in_r²SCAN": {"C_Q_MHz": 4.56, "η": 0.57}, "C_Q_MHz": {"r²SCAN": 3.71, "LAK": 3.52, "HSE06": 3.82}, "η": {"r²SCAN": 0.12, "LAK": 0.14, "HSE06": 0.12}}, {"nucleus": "¹¹⁵In of atom 7", "is": "the nearest metal to an H on metal", "neighbours": "O at 2.06, 2.07, 2.09 and 2.30 Å; H at 1.80 Å; nearest metal Zn at 2.98 Å", "from_the_defect_Å": 1.8, "in_the_perfect_film": "O at 2.05, 2.06, 2.06, 2.09 and 2.29 Å; nearest metal Zn at 2.96 Å", "moved_from_there_Å": 0.1, "in_the_perfect_film_in_r²SCAN": {"C_Q_MHz": -189, "η": 0.38}, "C_Q_MHz": {"r²SCAN": -206, "LAK": -203, "HSE06": -216}, "η": {"r²SCAN": 0.28, "LAK": 0.28, "HSE06": 0.27}}], "other_atoms_within_4_Å": {"columns": "the atom (and its neighbours), its distance from the defect in Å, C_Q in MHz in the perfect film in r²SCAN, the same here in r²SCAN, LAK and HSE06, and η here in r²SCAN", "rows": ["Zn 54 (4 O) 2.16 53.7 38.5 39.0 39.5 0.62", "In 4 (5 O and 1 H, was 6 O) 2.19 -158 248 245 262 0.91", "Zn 65 (4 O) 2.27 38.3 -33.8 -34.3 -35.4 0.83", "O 104 (In3Zn) 2.53 1.80 2.23 2.05 2.33 0.65", "O 156 (In2GaZn) 2.63 2.53 2.33 2.23 2.39 0.59", "O 128 (Ga2Zn) 2.97 4.02 4.15 3.92 4.31 0.69", "O 72 (In2GaZn) 3.06 -2.80 -2.57 -2.47 -2.65 0.84", "O 116 (InGaZn) 3.06 4.40 4.68 4.30 4.84 0.64", "O 106 (InGa2) 3.12 4.87 4.97 4.52 5.24 0.37", "O 147 (InGaZn) 3.23 -2.91 2.87 -2.69 3.09 0.97", "Ga 27 (4 O) 3.37 25.4 23.6 23.9 24.3 0.06", "O 143 (In2Zn) 3.58 4.99 5.05 4.51 5.35 0.32", "O 85 (In2Zn2) 3.70 2.16 2.50 2.27 2.68 0.89", "Ga 47 (5 O) 3.81 -17.3 -15.7 -15.7 -16.3 0.69", "O 134 (Ga2Zn2) 3.83 -3.02 3.02 -2.81 3.18 0.97", "Ga 40 (4 O) 3.92 18.2 19.0 19.1 19.7 0.70", "O 75 (InGa2, was InGa2Zn) 3.97 4.25 4.52 4.35 4.62 0.94"]}, "run_times": ["r²SCAN ground state, with core levels and field gradients, in VASP, 2 runs (168 atoms): 723 to 1,088 s each on 16 vCPUs (AMD EPYC).", "LAK ground state, with core levels and field gradients, in VASP (168 atoms): 763 s on 16 vCPUs (AMD EPYC).", "HSE06 ground state, with core levels and field gradients, in VASP (168 atoms): 2,871 s on 16 vCPUs (Intel Xeon)."]}